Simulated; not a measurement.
{"formula": "PrMgSn", "space_group": "Pnma", "property": "relaxed structure and formation energy", "method": {"name": "r²SCAN", "program": "our DFT code", "known_error": "On compounds of trivalent lanthanides with 4f in the core in our tests, it missed measured volumes by 1.5% and five formation enthalpies by 0.1 eV per atom on average. Its competing phases and elements may have used one too. Put on one zero, their energies agreed within 0.13 meV per atom in nine of ten, but about one magnetic run in fifty ended in another state."}, "notes": ["A learned potential took the relaxation's first steps, and DFT finished it. No distortion of lower symmetry was looked for, except any that an order of spins or orbitals brings, so the crystal may be unstable against one.", "The values with spin–orbit coupling rest on a further run, with no atom moved and the spins started along c. All the others leave it out. The coupling's change in the states at the Fermi level is from a coarse mesh of k-points, which in our tests left it up to 0.06 per eV per atom off.", "The hull is built from a list of measured and predicted phases of these elements, in the same method. Most of those were relaxed by a learned potential and then loosely by DFT, which in a few left the potential's cell as it was.", "The states at the Fermi level are averaged over about 0.1 eV.", "The formation energy is relative to double hcp Pr, hcp Mg and grey Sn.", "A real form can lie above another if it is made at high pressure or temperature. DFT can also misrank two forms, as r²SCAN puts rutile above anatase, and hcp Co above bcc.", "Pr is calculated as trivalent, with its 4f electrons held in the core, so their moment and levels are left out. Its PAW file is pslibrary's, regenerated with an added f projector that was set by agreement with VASP.", "Holding 4f in the core leaves false steps in formation energy from one lanthanide to the next. The energy above the hull mostly cancels these steps. r²SCAN puts grey tin, the reference for Sn, about 0.1 eV per atom too far below white tin, the metal (against the real difference in Mehl et al., arXiv:2010.07168). So a metal's formation energy can be about 0.1 eV too high for each Sn atom, as our fit to measured intermetallics also finds, with a wide scatter. That changes its energy above the hull only where elemental Sn is a competing phase. A frozen 4f shell overstates the lanthanides' contraction.", "Its values with spin–orbit coupling are our DFT code's without it, plus the changes that VASP finds in r²SCAN, since our DFT code can't add it with our PAW files that hold 4f electrons in the core.", "r²SCAN can give a metal moments that are too large, or that the real one lacks, and can choose the wrong order."], "caution": "Some of these results are doubtful; see the notes after them.", "structure": {"cell": {"a": 7.833, "b": 4.631, "c": 9.085}, "sites": [["Pr", "4c", 0.0197, 0.25, 0.178], ["Mg", "4c", 0.1526, 0.25, 0.5656], ["Sn", "4c", 0.2746, 0.25, 0.8832]], "relaxed_in": "r²SCAN", "before_relaxation": {"source": "a calculated one from the Materials Project", "space_group": "Pnma", "cell": {"a": 7.732, "b": 4.62, "c": 9.072}, "sites": [["Pr", "4c", 0.0192, 0.25, 0.1816], ["Mg", "4c", 0.1549, 0.25, 0.5676], ["Sn", "4c", 0.2715, 0.25, 0.8865]]}}, "values": {"formation_energy_eV_per_atom": -0.68, "energy_above_hull_meV_per_atom": 22, "band_gap_eV": 0.0, "states_at_fermi_level_per_eV_per_atom": 0.45, "unenhanced_sommerfeld_coefficient_mJ_per_K2_per_mol_of_atoms": 1.07, "density_g_per_cm3": 5.72, "volume_Å3_per_atom": 27.46, "magnetic_order_without_4f_moments": "ferromagnetic", "kind_of_order_is_decided_in_this_method": true, "net_moment_without_4f_moments_μB_per_formula_unit": 0.67, "formation_energy_with_spin_orbit_eV_per_atom": -0.679, "band_gap_with_spin_orbit_eV": 0.0, "states_at_fermi_level_with_spin_orbit_per_eV_per_atom": 0.4, "dimensions_of_bonding": 3, "is_polar": false, "nearest_neighbours_Å": {"Mg–Sn": 2.9, "Pr–Sn": 3.31}, "neighbours": {"Pr": "5 Sn (2 at 3.31, 1 at 3.34 and 2 at 3.38 Å), 6 Mg at 3.55 to 3.67 Å and 2 Pr at 3.99 Å", "Mg": "4 Sn (2 at 2.90, 1 at 3.00 and 1 at 3.04 Å), 2 Mg at 3.53 Å and 6 Pr at 3.55 to 3.67 Å", "Sn": "4 Mg (2 at 2.90, 1 at 3.00 and 1 at 3.04 Å) and 5 Pr (2 at 3.31, 1 at 3.34 and 2 at 3.38 Å)"}, "lowest_mixture_of_other_formulas": [{"formula": "Pr2MgSn2", "space_group": "P4/mbm", "share_of_atoms": 0.833, "formation_energy_eV_per_atom": -0.775, "structure_is_by_analogy": true}, {"formula": "Mg", "share_of_atoms": 0.167}], "energy_above_that_mixture_meV_per_atom": -34}, "measured": ["The measured magnetic order is ferromagnetic, with canted moments, by neutron diffraction, on a powder (Lemoine et al., Journal of Magnetism and Magnetic Materials, 2011). The calculation holds the 4f electrons of Pr in the core, and so leaves out their moments.", "A real order can be non-collinear, or repeat over a longer distance than any of the few arrangements that are calculated."], "notes_on_the_results": {"notes": ["Its only moments lie outside the 4f shells of Pr. The real crystal's order would be set by the 4f moments, which are left out.", "The crystal lies 22 meV per atom above another structure of this formula, one from the Materials Project in space group I4/mmm. That structure has a formation energy of −0.702 eV per atom and 27.9 Å³ per atom, and is listed with 6 atoms in its primitive cell. On its own mesh of k-points, that structure's gap is zero in r²SCAN. The Materials Project or the COD lists a sample in that space group.", "The relaxed crystal is itself among the listed phases, one from the Materials Project, and the Materials Project or the COD lists a sample in its space group."]}, "run_times": {"relaxation_and_ground_state": ["The learned potential PET-OMat, first guess at the structure, which DFT may not use (12 atoms): 7 s on 4 vCPUs (Intel Xeon).", "Our DFT code, r²SCAN single point, 7 runs (12 atoms): from 19 s (108 k-points, light settings) to 2.1 min (108 k-points, spin-polarised, light settings) on 4 vCPUs (AMD EPYC), summing to 6.6 min.", "Our DFT code, r²SCAN single point, 10 runs (spin-polarised): from 15 s (12 atoms, 108 k-points, light settings) to 60 s (24 atoms, 64 k-points, light settings) on 16 vCPUs, summing to 4.8 min.", "Our DFT code, r²SCAN relaxation, 4 runs (spin-polarised): from 35 s (12 atoms, 128 k-points, 6 steps) to 2.5 min (24 atoms, 56 k-points, 5 steps) on 16 vCPUs (AMD EPYC), summing to 7.2 min.", "Our DFT code, r²SCAN single point with band energies (12 atoms, 320 k-points, bands at 137 k-points, spin-polarised): 40 s on 16 vCPUs (AMD EPYC)."]}}